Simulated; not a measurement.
{"formula": "Ba2PdIn2", "space_group": "C2/m", "property": "plasma frequency and Fermi velocity", "method": {"name": "r²SCAN", "program": "The DFT code and BoltzTraP2 26.3.1", "known_error": "In our tests on 28 metals, its plasma frequencies missed the measured ones by 13% in the median and were mostly too high, most of all in the magnets Fe and FeSn, at 1.7 and 2.6 times the measured."}, "notes": ["BoltzTraP2 interpolated the bands from 481 irreducible k-points. The sums over the Fermi surface are at 300 K, without spin–orbit coupling. The plasma frequency is Drude's, unscreened. All electrons are taken to have one mean free path λ, which isn't calculated. Correlations that make electrons heavier are left out."], "structure": {"cell": {"a": 12.953, "b": 4.46, "c": 12.59, "beta": 113.89}, "sites": [["Ba", "4i", 0.0076, 0, 0.1576], ["Ba", "4i", 0.1925, 0, 0.6216], ["Pd", "4i", 0.3165, 0, 0.1754], ["In", "4i", 0.302, 0, 0.9419], ["In", "4i", 0.48, 0, 0.6159]], "relaxed_in": "r²SCAN", "starting_structure": "a calculated one from the Alexandria database"}, "values": {"plasma_frequency_eV": 2.8, "rms_fermi_velocity_1e5_m_per_s": 3.62, "resistivity_times_mean_free_path_1e-16_ohm_m2": 25.9, "lowest_plasma_frequency_eV": 1.72, "highest_plasma_frequency_eV": 3.86, "resistivity_times_mean_free_path_along_best_axis_1e-16_ohm_m2": 14.3, "resistivity_times_mean_free_path_along_worst_axis_1e-16_ohm_m2": 56.5}, "ground_state": {"method": "r²SCAN", "program": "dft", "energy_above_hull_meV_per_atom": 41, "magnetic_order": "none"}, "notes_on_the_results": {"notes": ["The plasma frequency is 3.86 eV along b, 2.37 at 12° from the normal to the ab plane and 1.72 at 12° from a, with a root mean square of 2.80. On their own k-mesh, these sums have 0.76 states per eV and atom at the Fermi level.", "The resistivity times λ is 14.3 × 10⁻¹⁶ Ω m² along b, 35.4 at 15° from the normal to the ab plane and 56.5 at 15° from a, with a harmonic mean of 25.9."]}, "run_times": {"this_property": ["r²SCAN single point with band energies, 5 runs (10 atoms, 162 k-points): from 26 s (bands at 82 k-points) to 29 s (bands at 481 k-points) on 16 vCPUs, summing to 2.3 min.", "BoltzTraP2, band interpolation and Boltzmann transport, 3 runs (10 atoms, 8 bands): from 3 s (82 irreducible k-points) to 4 s (481 irreducible k-points) on 4 vCPUs (AMD EPYC), summing to 10 s.", "Together these used 37 vCPU-minutes."]}}